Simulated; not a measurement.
{"formula": "CdZnO2", "space_group": "Cmc2_1", "property": "Bader charges", "method": {"name": "r²SCAN, with Bader's analysis of the density", "program": "our DFT code", "known_error": "In our tests on over 100 crystals, our DFT code's and VASP's mean charges of an element differed by 0.01 e in the median, and by about 0.3 e at most, in perchlorates, where our DFT code's match a calculation with all the electrons."}, "notes": ["A Bader charge is not an oxidation state: in a salt it's usually smaller, and in an alloy it also counts how the atoms share the space.", "Our own script averages the atoms' charges, and gives any maximum of the density on a bond between two like atoms of a non-metal or metalloid to those atoms.", "The remaining notes are on the crystal's structure and ground state.", "The gap of an oxide of Zn, Cd, In or tetravalent Sn in r²SCAN is often half the real one."], "caution": "The crystal's structure or ground state is in some doubt; see the notes after the results.", "structure": {"cell": {"a": 3.14, "b": 12.606, "c": 5.212}, "sites": [["Cd", "4a", 0, 0.0574, 0], ["Zn", "4a", 0, 0.3102, 0.0105], ["O", "4a", 0, 0.1972, 0.7433], ["O", "4a", 0, 0.4431, 0.8145]], "relaxed_in": "r²SCAN", "starting_structure": "a calculated one from the Alexandria database"}, "values": {"mean_charges_e": {"Cd": 1.22, "Zn": 1.27, "O": -1.24}, "mean_basin_volumes_Å3": {"Cd": 14.9, "Zn": 10.7, "O": 13.0}}, "ground_state": {"method": "r²SCAN", "program": "our DFT code", "energy_above_hull_meV_per_atom": 70, "magnetic_order": "none"}, "notes_on_the_results": {"notes": ["The remaining notes are on the crystal's structure and ground state.", "Another structure of this formula, one from Alexandria in space group Pna2_1, lies 29 meV per atom below the crystal."]}, "run_times": {"this_property": ["Our DFT code, r²SCAN single point with Bader charges (8 atoms, 360 k-points): 20 s on 4 vCPUs (AMD EPYC)."]}}